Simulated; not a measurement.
{"formula": "Cu3ZnV4O14", "space_group": "P1", "property": "Bader charges", "method": {"name": "r²SCAN+U (U = 3 eV on Cu and 1 eV on V), with Bader's analysis of the density", "program": "our DFT code", "known_error": "In our tests on over 100 crystals, our DFT code's and VASP's mean charges of an element differed by 0.01 e in the median, and by about 0.3 e at most, in perchlorates, where our DFT code's match a calculation with all the electrons."}, "notes": ["Sites are numbered by element in the order of the structure's list, and are given only where an element's atoms differ by 0.05 e or more.", "A Bader charge is not an oxidation state: in a salt it's usually smaller, and in an alloy it also counts how the atoms share the space.", "Our own script averages the atoms' charges, and gives any maximum of the density on a bond between two like atoms of a non-metal or metalloid to those atoms.", "The remaining notes are on the crystal's structure and ground state.", "In our tests on ten oxides and oxychlorides of divalent Cu, the gap in r²SCAN with a U missed measured ones by 0.4 eV on average, and was from 1.0 too narrow to 0.4 too wide.", "r²SCAN+U can choose the wrong magnetic order, or give one to a crystal that really has none."], "caution": "The crystal's structure or ground state is in some doubt; see the notes after the results.", "structure": {"cell": {"a": 5.518, "b": 5.606, "c": 10.113, "alpha": 104.18, "beta": 103.31, "gamma": 93.01}, "sites": [["Cu", "1a", 0, 0, 0], ["Cu", "1a", 0.1501, 0.8484, 0.5002], ["Cu", "1a", 0.6236, 0.6119, 0.5288], ["Zn", "1a", 0.7957, 0.4948, 0.036], ["V", "1a", 0.3804, 0.7697, 0.2226], ["V", "1a", 0.3826, 0.6803, 0.8003], ["V", "1a", 0.8471, 0.2301, 0.303], ["V", "1a", 0.9337, 0.2273, 0.7266], ["O", "1a", 0.0431, 0.0716, 0.3877], ["O", "1a", 0.086, 0.7648, 0.1167], ["O", "1a", 0.2057, 0.8684, 0.8773], ["O", "1a", 0.2455, 0.3696, 0.7665], ["O", "1a", 0.3722, 0.7101, 0.3821], ["O", "1a", 0.3945, 0.7419, 0.6405], ["O", "1a", 0.5404, 0.0666, 0.2552], ["O", "1a", 0.5303, 0.5614, 0.1378], ["O", "1a", 0.6687, 0.7137, 0.91], ["O", "1a", 0.7429, 0.3962, 0.647], ["O", "1a", 0.8474, 0.5155, 0.409], ["O", "1a", 0.8608, 0.2183, 0.8847], ["O", "1a", 0.9308, 0.2539, 0.1519], ["O", "1a", 0.9165, 0.942, 0.6159]], "relaxed_in": "r²SCAN+U (U = 3 eV on Cu and 1 eV on V)", "starting_structure": "a calculated one from the Materials Project"}, "values": {"mean_charges_e": {"Cu": 1.32, "Zn": 1.44, "V": 2.31, "O": -1.05}, "charges_of_unlike_sites_e": {"O1": -0.99, "O2": -1.09, "O3": -0.99, "O4": -1.07, "O5": -1.07, "O6": -1.08, "O7": -1.06, "O8": -0.99, "O9": -1.05, "O10": -0.99, "O11": -1.04, "O12": -1.1, "O13": -1.09, "O14": -1.04}, "mean_basin_volumes_Å3": {"Cu": 10.8, "Zn": 10.1, "V": 7.5, "O": 15.7}}, "ground_state": {"method": "r²SCAN+U", "program": "our DFT code", "energy_above_hull_meV_per_atom": 1, "magnetic_order": "ferrimagnetic", "kind_of_order_is_decided_in_this_method": false}, "notes_on_the_results": {"notes": ["The remaining notes are on the crystal's structure and ground state.", "The magnetic order is undecided, since the lowest states are too close to rank with confidence.", "The gap depends on the order: in r²SCAN+U and on the same k-points, another state, with opposed spins and no net moment, has a gap that is 0.07 eV wider."]}, "run_times": {"this_property": ["Our DFT code, r²SCAN+U single point with Bader charges (22 atoms, 192 k-points, spin-polarised): 4.9 min on 16 vCPUs (AMD EPYC)."]}}